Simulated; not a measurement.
{"series": "Loss of X from VX as a radical, in the gas", "what_changes": "the ligand X", "about": "These values are gathered from the members' own records, and the series may have further members that aren't given here. A pair of members is compared in the methods that have both. The methods disagree on it if two put it in opposite orders, each by more than any stated margin, and it's otherwise too close to tell if one is within that margin. Signs are counted likewise. A percentage is null where the mean size is within the margin. Agreement between methods doesn't show that they're right.", "quantities": [{"quantity": "the reaction's enthalpy at 298 K, in kJ/mol", "methods_and_checks": ["Single points, in Gaussian bases, on PBE0-D3(BJ) structures, with shared vibrational and spin–orbit terms. CCSD(T) is in a triple-zeta basis, with MP2's correction to quadruple zeta. A member may never have been made. The check that follows covers only the members that are marked as within it. On 30 measured transition metals' bond enthalpies (nearly all to F, Cl or methyl, and none of them to Zr or Hf), ωB97M-V is off by a mean of 18 kJ/mol (4.8%), and passes the marks that were set beforehand."], "members": [{"member": "VF (X = F)", "note": "It's within the check. The methods disagree on the spin of V: the sextet is lower in PBE0-D3(BJ) and r²SCAN-D4. Every value is for the quartet. CCSD(T) is unsure for VF, whose T1 diagnostic is 0.052. The DFT code warned of VF in CCSD(T) (reference not lowest), so that method's value is less sure.", "ωB97M-V": 541.1, "PBE0-D3(BJ)": 576.0, "r²SCAN-D4": 604.3, "ωB97M(2)": 539.5, "CCSD(T)": 535.4}, {"member": "VCl (X = Cl)", "note": "It's within the check. The methods disagree on the spin of V: the sextet is lower in PBE0-D3(BJ) and r²SCAN-D4. Every value is for the quartet. CCSD(T) is unsure for VCl, whose T1 diagnostic is 0.054.", "ωB97M-V": 418.7, "PBE0-D3(BJ)": 457.5, "r²SCAN-D4": 481.0, "ωB97M(2)": 413.8, "CCSD(T)": 402.0}, {"member": "VBr (X = Br)", "note": "It's within the check. The methods disagree on the spin of V: the sextet is lower in PBE0-D3(BJ) and r²SCAN-D4. Every value is for the quartet. CCSD(T) is unsure for VBr, whose T1 diagnostic is 0.050.", "ωB97M-V": 350.8, "PBE0-D3(BJ)": 398.2, "r²SCAN-D4": 421.3, "ωB97M(2)": 357.0, "CCSD(T)": 345.4}, {"member": "VI (X = I)", "note": "It's within the check. The methods disagree on the spin of V: the sextet is lower in PBE0-D3(BJ) and r²SCAN-D4. Every value is for the quartet. CCSD(T) is unsure for VI, whose T1 diagnostic is 0.061.", "ωB97M-V": 279.3, "PBE0-D3(BJ)": 329.7, "r²SCAN-D4": 346.4, "ωB97M(2)": 286.2, "CCSD(T)": 271.3}], "agreement": {"margin": 4.0, "all methods": {"on_each_member's_sign": {"agree": 4, "disagree": 0}, "on_each_pair's_order": {"agree": 6, "disagree": 0}}, "PBE0-D3(BJ) against ωB97M-V": {"on_each_member's_sign": {"agree": 4, "disagree": 0}, "on_each_pair's_order": {"agree": 6, "disagree": 0}, "mean_difference": 42.9, "mean_absolute_difference_as_percent_of_the_mean_size": 10.8, "mean_absolute_difference_in_changes_between_members_as_percent_of_their_mean_size": 6.5}, "r²SCAN-D4 against ωB97M-V": {"on_each_member's_sign": {"agree": 4, "disagree": 0}, "on_each_pair's_order": {"agree": 6, "disagree": 0}, "mean_difference": 65.8, "mean_absolute_difference_as_percent_of_the_mean_size": 16.5, "mean_absolute_difference_in_changes_between_members_as_percent_of_their_mean_size": 3.3}, "ωB97M(2) against ωB97M-V": {"on_each_member's_sign": {"agree": 4, "disagree": 0}, "on_each_pair's_order": {"agree": 6, "disagree": 0}, "mean_difference": 1.65, "mean_absolute_difference_as_percent_of_the_mean_size": 1.2, "mean_absolute_difference_in_changes_between_members_as_percent_of_their_mean_size": 5.1}, "CCSD(T) against ωB97M-V": {"on_each_member's_sign": {"agree": 4, "disagree": 0}, "on_each_pair's_order": {"agree": 6, "disagree": 0}, "mean_difference": -8.95, "mean_absolute_difference_as_percent_of_the_mean_size": 2.3, "mean_absolute_difference_in_changes_between_members_as_percent_of_their_mean_size": 4.2}}}, {"quantity": "the length of the bond that breaks, in Å", "methods_and_checks": ["Relaxed in PBE0-D3(BJ), in the DFT code. On 33 measured gas-phase bond lengths, PBE0-D3(BJ) is off by a mean of 0.009 Å (0.5%), and passes the marks that were set beforehand."], "members": [{"member": "VF (X = F)", "PBE0-D3(BJ)": 1.775}, {"member": "VCl (X = Cl)", "PBE0-D3(BJ)": 2.205}, {"member": "VBr (X = Br)", "PBE0-D3(BJ)": 2.371}, {"member": "VI (X = I)", "PBE0-D3(BJ)": 2.577}]}]}